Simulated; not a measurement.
{"formula": "Cs2LiPuAt6", "space_group": "Fm-3m", "property": "relaxed structure and formation energy", "method": {"name": "r²SCAN+rVV10", "program": "dft", "known_error": "On compounds of Pa to Cm in our tests, with or without rVV10, it missed over 50 measured formation enthalpies by 0.07 to 0.08 eV per atom and 147 volumes by 2.2% on average."}, "notes": ["DFT took every step of the relaxation. No distortion of lower symmetry was looked for, except any that an order of spins or orbitals brings, so the crystal may be unstable against one.", "The values with spin–orbit coupling rest on a further run, with no atom moved and the spins started along c. All the others leave it out. With Pa to Cm we haven't tested the coupling's effect on the formation energy against measurement, and it can differ much between functionals and between programs.", "The hull is built from a list of measured and predicted phases of these elements, in the same method. Most of those were relaxed by a learned potential and then loosely by DFT, which in a few left the potential's cell as it was.", "The density takes Pu's mass number as 244.", "The states at the Fermi level are averaged over about 0.1 eV.", "Our list of phases has no other structure of this formula, so none was compared.", "Nearly all the compounds of At from which the hull is built are copies of like elements' compounds, so a missing competing phase is likelier than usual.", "Spin–orbit coupling, left out unless a result names it, is strong in At. In our r²SCAN tests it raised four astatides' formation energies by 0.2 eV per At atom, lowered KAtF₄'s by as much, and narrowed the astatides' gaps by up to 0.9 eV.", "A partly filled 5f shell has several states in r²SCAN, and a calculation can end in one that is up to 0.1 eV per atom above the lowest, with another gap and another ranking of the magnetic orders. In our tests, r²SCAN's volumes for metals with moments on plutonium ran from 6% too small to 10% too large.", "The moments on plutonium are the spins alone, without the orbital moment, which opposes the spin and is usually as large or larger. The real moments on plutonium, and their order, may be quite different, and in many such metals they vanish. With five 5f electrons plutonium's real moment is about 1 μB at most, and with six it is zero, so a larger spin here doesn't mean a larger real moment.", "DFT can miss strong correlation in the 5f bands of plutonium, so the real states at the Fermi level may be quite different.", "Its two gaps alone don't show whether spin–orbit coupling has inverted the bands.", "r²SCAN+rVV10 can give a metal moments that are too large, or that the real one lacks, and can choose the wrong order."], "caution": "Some of these results are doubtful; see the notes after them.", "structure": {"cell": {"a": 12.3}, "sites": [["Cs", "8c", 0.25, 0.25, 0.25], ["Li", "4a", 0, 0, 0], ["Pu", "4b", 0.5, 0.5, 0.5], ["At", "24e", 0.2439, 0, 0]], "relaxed_in": "r²SCAN+rVV10", "before_relaxation": {"source": "a guess, made by putting other elements into another crystal's structure, with its cell estimated from like compounds, by learned potentials and a fit to DFT's volumes", "left_out_as_compressed": true, "compared_with": "the relaxed cell, which is over 3% larger"}}, "values": {"formation_energy_eV_per_atom": -1.311, "energy_above_hull_meV_per_atom": 37, "band_gap_eV": 0.0, "states_at_fermi_level_per_eV_per_atom": 1.02, "unenhanced_sommerfeld_coefficient_mJ_per_K2_per_mol_of_atoms": 2.4, "density_g_per_cm3": 6.34, "volume_Å3_per_atom": 46.52, "magnetic_order": "ferromagnetic", "kind_of_order_is_decided_in_this_method": false, "net_moment_μB_per_formula_unit": 5.0, "formation_energy_with_spin_orbit_eV_per_atom": -1.208, "band_gap_with_spin_orbit_eV": 0.73, "dimensions_of_bonding": 3, "is_polar": false, "nearest_neighbours_Å": {"Li–At": 3.0, "Pu–At": 3.15, "Cs–At": 4.35}, "neighbours": {"Cs": "12 At at 4.35 Å [CsAt₁₂ cuboctahedron]", "Li": "6 At at 3.00 Å [LiAt₆ octahedron]", "Pu": "6 At at 3.15 Å [PuAt₆ octahedron]", "At": "1 Li at 3.00 Å, 1 Pu at 3.15 Å and 4 Cs at 4.35 Å"}, "lowest_mixture_of_other_formulas": [{"formula": "Cs2PuAt5", "space_group": "Pnma", "share_of_atoms": 0.8, "formation_energy_eV_per_atom": -1.399, "structure_is_by_analogy": true}, {"formula": "LiAt", "space_group": "P6_3/mmc", "share_of_atoms": 0.2, "formation_energy_eV_per_atom": -1.147, "structure_is_by_analogy": true}], "energy_above_that_mixture_meV_per_atom": 37}, "notes_on_the_results": {"notes": ["The formation energy is relative to bcc Cs, bcc Li, distorted δ-Pu (not its usual form, antiferromagnetic in r²SCAN+rVV10, unlike the real metal) and solid At₂ (a calculated form, as the solid has never been made).", "The relaxed crystal is itself among the listed phases, one built by analogy with a form of Cs₂LiCeI₆.", "Astatine and plutonium have no stable isotopes, so this crystal is radioactive.", "The magnetic order is undecided, since an order that lay near or below parallel spins in rougher runs has no final run on this structure.", "A distortion to a lower symmetry strains the crystal by up to 1.2% and shifts atoms by up to 0.02 Å, which is averaged out in the structure that is given."]}, "run_times": {"relaxation_and_ground_state": ["r²SCAN+rVV10 single point, 2 runs (10 atoms, spin-polarised): 45 s (4×4×4 k-mesh, light settings) and 85 s (3×3×3 k-mesh) on 4 vCPUs (Intel Xeon).", "r²SCAN+rVV10 single point, 4 runs (spin-polarised): from 22 s to 96 s (both of those: 20 atoms, 32 k-points, light settings) on 16 vCPUs, summing to 3.9 min.", "r²SCAN+rVV10 relaxation, 5 runs (spin-polarised): from 52 s (10 atoms, 6×6×6 k-mesh, 2 steps) to 31 min (20 atoms, 49 k-points, 22 steps) on 16 vCPUs (Intel Xeon), summing to 48 min.", "r²SCAN+rVV10 single point with band energies, 2 runs (10 atoms, 6×6×6 k-mesh, spin-polarised): 1.9 min (bands at 65 k-points) and 1.9 min (bands at 17 k-points) on 16 vCPUs (Intel Xeon).", "r²SCAN+rVV10 single point with density of states (10 atoms, 50 k-points, 400-point k-mesh for the density of states, spin-polarised): 66 s on 16 vCPUs (Intel Xeon).", "r²SCAN+rVV10+SOC single point with density of states (10 atoms, 50 k-points, 400-point k-mesh for the density of states): 11 min on 16 vCPUs (Intel Xeon).", "r²SCAN+rVV10+SOC single point with band energies, 2 runs (10 atoms, 50 k-points): 5.2 min (bands at 14 k-points) and 26 min (with a search for the band edges over many further k-points) on 16 vCPUs (Intel Xeon).", "Together these used 27 vCPU-hours."]}}